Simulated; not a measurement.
{"formula": "SrH2", "space_group": "P6_3/mmc", "property": "band gap", "method": {"name": "HSE06, without phonons or spin–orbit coupling, but for the values that name the coupling", "program": "dft", "known_error": "In our tests on 150 semiconductors to which it gave 1 to 4 eV, HSE06 missed the measured gap by 0.3 eV on average, and was up to about 1 eV too narrow in ionic ones."}, "notes": ["HSE06's band edges were sought on its k-mesh, at points where the ground state's bands lie at or near their edges, and where its own levels pointed to a narrower gap. So a place that symmetry doesn't fix is usually taken from those bands, and is only rough.", "Coordinates of k are in the reciprocal axes of the conventional cell.", "The remaining notes are on the crystal's structure and ground state.", "A real form can lie above another if it is made at high pressure or temperature. DFT can also misrank two forms, as r²SCAN puts rutile above anatase, and hcp Co above bcc."], "structure": {"cell": {"a": 4.107, "c": 5.698}, "sites": [["Sr", "2c", "1/3", "2/3", 0.25], ["H", "2a", 0, 0, 0], ["H", "2d", "1/3", "2/3", 0.75]], "relaxed_in": "r²SCAN", "starting_structure": "a calculated one from the Materials Project"}, "values": {"band_gap_eV": 2.17, "gap_type": "indirect", "valence_top_at": "Γ", "conduction_bottom_at": "H", "least_direct_gap_eV": 3.97, "least_direct_gap_at": "near k = (0, 0, 0.21)", "band_gap_with_spin_orbit_eV": 2.16}, "ground_state": {"method": "r²SCAN", "program": "dft", "energy_above_hull_meV_per_atom": 45, "band_gap_eV": 1.82, "magnetic_order": "none"}, "notes_on_the_results": {"notes": ["The gap with spin–orbit coupling is HSE06's, less the 0.01 eV that the coupling takes from the gap in r²SCAN on this structure.", "The remaining notes are on the crystal's structure and ground state.", "The crystal lies 45 meV per atom above another structure of this formula, a measured one (COD 4030810) in space group Pnma."]}, "run_times": {"this_property": ["HSE06 single point with band energies (6 atoms, 144 k-points, bands at 1 k-point): 6 s on 16 vCPUs (AMD EPYC).", "r²SCAN+SOC single point with band energies (6 atoms, 144 k-points, with a search for the band edges over many further k-points): 5 s on 16 vCPUs (AMD EPYC).", "Together these used 2.9 vCPU-minutes.", "Of these, the runs added for a study of the band edges with spin–orbit coupling (methods run: r²SCAN+SOC) used 80 vCPU-seconds.", "A calculation may also rest on runs that weren't added for it."]}}